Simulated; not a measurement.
{"material": "A free film of anatase (I4₁/amd) TiO2 with (101) faces, 6 layers of cations thick, in a 2×1 cell, at its crystal's own lattice, bare, doped with 1 × (2 La for Ti and 1 O vacancy) in the cell", "series": ["A free film of TiO2, 6 layers of cations thick, with 4 in each, at its crystal's own lattice, doped with 1 × (2 La for Ti and 1 O vacancy) in the cell. What changes is the phase and its face.", "A free film of anatase (I4₁/amd) TiO2 with (101) faces, 6 layers of cations thick, in a 2×1 cell, at its crystal's own lattice, bare, doped with 1 × (a dopant's neutral group) in the cell. What changes is the dopant."], "method": "Plane-wave PAW DFT in VASP 6.6.1, with static nuclei and a 600 eV cutoff, on a neutral periodic film of Ti22La2O47 with 14 Å of vacuum and a dipole correction. It was cut from the crystal's r²SCAN+rVV10 structure (indexed on a cell of 3.775, 3.775 and 9.530 Å at 90.0°, 90.0° and 90.0°), with a face of 7.549 × 5.462 Å at 69.8°. Energies are on a 1×3 k-mesh that is shifted off Γ. Levels are on a 2×2 one with Γ, which can miss a band's edge, and so are HSE06's energies, as differences from r²SCAN+rVV10's. One-shot HSE06 is HSE06's energy and levels on r²SCAN+rVV10's orbitals, without self-consistency. There is no vibrational energy, substrate or electrode. The cell has 24 cation sites, 4 in each layer, so the dopants aren't dilute. At each depth the learned potential PET-MAD, with an electrostatic term of ours, searched their sites and surroundings, from the undoped film's r²SCAN+rVV10 structure. The dopants stay in the named layers of cations, or for an anion beside them, and anything that only balances their charge may lie about a layer further. The middle is only 2 layers under a face's, so it isn't the bulk. It is both central layers, which dopants may share, so the sign of the vacuum's step there can depend on which the search took. r²SCAN+rVV10 relaxed the lowest few, with every atom free and steps from PET-MAD, and the other functionals' values are single points on the lowest that keeps the phase, or failing that the lowest. For the solution energy the undoped film takes up 2 cations of hexagonal La2O3 and gives off 2 cations of rutile TiO2. By our own mark, a doped film keeps its phase if the bonds of the half of its cations that lie furthest from the dopants are, as vectors, within 0.16 Å of the undoped film's on average.", "known_errors": ["r²SCAN+rVV10's segregation energies, against 4 estimated from annealed surfaces (Y in ZrO2 and Al2O3, Ca in MgO and Mg in Al2O3): 143% off on average (our mark is 50%), and 3 are too large in size; 4 of 4 have the right sign. This missed our marks. Their trends across dopants, and the solution energies, are unchecked.", "The crystals' ionisation energies in HSE06, one-shot or self-consistent, against 9 from photoemission on oxides and GaN: 7% off on average (our mark is 10%), and 3 are too large in size; the changes between them are 71% off (mark 50%), and 24 of 27 go the right way. This missed our marks.", "A search with twice the effort, from another seed, found a lower form, by over 0.05 eV a cell, in 3 of 35 of the dopants' depths that keep their phase. The largest gain was 1.05 eV a cell, or 70% of their mean solution energy.", "In PBEsol, Quantum ESPRESSO's energies for each area differ from VASP's by 1.1% on average, in 82 of our bare films.", "On average over the 83 of our bare TiO2 films that had both, one-shot HSE06 differs from self-consistent HSE06 by 1.2% in the energy for each area, -0.04 eV (-0.4%) in the ionisation energy and +0.40 eV (+10.1%) in the gap.", "All these functionals put the anatase, brookite and α-PbO₂-type crystals under rutile, but calorimetry has the first two 27 and 7 meV per cation over it (Ranade et al., 2002), so comparisons of TiO2's phases are biased against rutile.", "A dopant's own empty level may be further off. One-shot gaps are wider than self-consistent ones by 10% in TiO2, 32% in CeO2, and within 5% of them in our other compounds that had both.", "A doped film often has several nearly tied forms, and which is lowest can change the vacuum's step by 1 eV, or as much as its whole size."], "doubts": ["Some of these results are doubtful; see the notes after them."], "thickness_at_the_crystal's_density_nm": 2.11, "segregation_energy_eV_per_La": {"about": "The film's energy with the dopants there, over that with them in its middle.", "in the top layer": {"r²SCAN+rVV10": -0.262, "r²SCAN": -0.121, "PBEsol": -0.125, "LDA": -0.395, "one-shot HSE06": 0.013, "methods_agree_on_the_sign": "too close to tell"}, "in the second layer": {"r²SCAN+rVV10": -0.075, "r²SCAN": -0.011, "PBEsol": -0.048, "LDA": -0.151, "one-shot HSE06": 0.045, "methods_agree_on_the_sign": "no"}}, "about_the_edges": "Against the vacuum beside each face. The film's own edges are its last filled and first empty levels, wherever in the film they lie.", "the_undoped_film's_own_edges_eV": {"r²SCAN+rVV10": {"top": {"ionisation_energy": 7.69, "electron_affinity": 5.09}, "bottom": {"ionisation_energy": 7.7, "electron_affinity": 5.1}, "gap": 2.6}, "one-shot HSE06": {"top": {"ionisation_energy": 8.38, "electron_affinity": 4.27}, "bottom": {"ionisation_energy": 8.39, "electron_affinity": 4.28}, "gap": 4.11}}, "about_the_sites": "Coordinations are Hoppe's effective ones, with their weighted bond lengths, and charges are Bader's. A vacancy's place is the undoped film's O site that is left over when the others are paired with the doped film's anions. Those often move so that two or more sites share the vacancy, and another of them, a few Å away, could then as well have been given.", "with_the_dopants": {"in the top layer": {"search": "PET-MAD relaxed 991 starts, of which 0 left the phase, and r²SCAN+rVV10 relaxed 3. Of PET-MAD's starts, 6 came from the forms that like dopants or hosts take. The others ended +0.18 and +0.25 eV from this one.", "r²SCAN+rVV10_change_in_the_bonds_far_from_them_A": 0.02, "that_change_in_each_layer_from_the_top_A": [1.25, 0.22, 0.09, 0.04, 0.02, 0.01], "solution_energy_eV_per_La": {"r²SCAN+rVV10": 0.252, "r²SCAN": 0.322, "PBEsol": 0.414, "LDA": 0.368, "one-shot HSE06": 0.456, "methods_agree_on_the_sign": "yes"}, "change_from_the_undoped_film_in_the_top's_vacuum_over_the_bottom's_eV": {"r²SCAN+rVV10": -1.04, "r²SCAN": -1.05, "PBEsol": -1.03, "LDA": -1.05}, "the_film's_own_edges_eV": {"r²SCAN+rVV10": {"top": {"ionisation_energy": 6.32, "electron_affinity": 3.98}, "bottom": {"ionisation_energy": 7.36, "electron_affinity": 5.02}, "gap": 2.34}, "one-shot HSE06": {"top": {"ionisation_energy": 7.03, "electron_affinity": 3.16}, "bottom": {"ionisation_energy": 8.08, "electron_affinity": 4.2}, "gap": 3.87}}, "r²SCAN+rVV10_sites": [{"what": "La", "depth_under_the_top_layer_A": -0.99, "coordination": 5.2, "bond_A": 2.439, "bader_charge_e": 2.19}, {"what": "La", "depth_under_the_top_layer_A": 0.82, "distances_to_those_before_A": [3.8], "coordination": 6.1, "bond_A": 2.468, "bader_charge_e": 2.17}, {"what": "O vacancy", "depth_under_the_top_layer_A": -1.22, "distances_to_those_before_A": [0.39, 3.72]}]}, "in the second layer": {"search": "PET-MAD relaxed 901 starts, of which 0 left the phase, and r²SCAN+rVV10 relaxed 5. Of PET-MAD's starts, 7 came from the forms that like dopants or hosts take. The others ended +0.22, +0.22, +0.30 and +0.40 eV from this one.", "r²SCAN+rVV10_change_in_the_bonds_far_from_them_A": 0.04, "that_change_in_each_layer_from_the_top_A": [0.15, 1.15, 0.27, 0.07, 0.03, 0.01], "solution_energy_eV_per_La": {"r²SCAN+rVV10": 0.439, "r²SCAN": 0.432, "PBEsol": 0.49, "LDA": 0.611, "one-shot HSE06": 0.488, "methods_agree_on_the_sign": "yes"}, "change_from_the_undoped_film_in_the_top's_vacuum_over_the_bottom's_eV": {"r²SCAN+rVV10": -0.33, "r²SCAN": -0.33, "PBEsol": -0.3, "LDA": -0.3}, "the_film's_own_edges_eV": {"r²SCAN+rVV10": {"top": {"ionisation_energy": 7.37, "electron_affinity": 4.6}, "bottom": {"ionisation_energy": 7.71, "electron_affinity": 4.93}, "gap": 2.78}, "one-shot HSE06": {"top": {"ionisation_energy": 8.07, "electron_affinity": 3.79}, "bottom": {"ionisation_energy": 8.4, "electron_affinity": 4.11}, "gap": 4.28}}, "r²SCAN+rVV10_sites": [{"what": "La", "depth_under_the_top_layer_A": 4.21, "coordination": 5.9, "bond_A": 2.443, "bader_charge_e": 2.24}, {"what": "La", "depth_under_the_top_layer_A": 3.18, "distances_to_those_before_A": [3.94], "coordination": 5.9, "bond_A": 2.414, "bader_charge_e": 2.22}, {"what": "O vacancy", "depth_under_the_top_layer_A": 4.2, "distances_to_those_before_A": [2.2, 2.18]}]}, "in the middle": {"search": "PET-MAD relaxed 931 starts, of which 36 left the phase, and r²SCAN+rVV10 relaxed 5. Of PET-MAD's starts, 6 came from the forms that like dopants or hosts take. The others ended +0.00, +0.23, +0.43 and +0.51 eV from this one.", "r²SCAN+rVV10_change_in_the_bonds_far_from_them_A": 0.05, "that_change_in_each_layer_from_the_top_A": [0.02, 0.05, 0.21, 1.13, 0.38, 0.07], "solution_energy_eV_per_La": {"r²SCAN+rVV10": 0.514, "r²SCAN": 0.443, "PBEsol": 0.538, "LDA": 0.762, "one-shot HSE06": 0.443, "methods_agree_on_the_sign": "yes"}, "change_from_the_undoped_film_in_the_top's_vacuum_over_the_bottom's_eV": {"r²SCAN+rVV10": 0.58, "r²SCAN": 0.58, "PBEsol": 0.49, "LDA": 0.49}, "the_film's_own_edges_eV": {"r²SCAN+rVV10": {"top": {"ionisation_energy": 7.71, "electron_affinity": 5.21}, "bottom": {"ionisation_energy": 7.15, "electron_affinity": 4.66}, "gap": 2.49}, "one-shot HSE06": {"top": {"ionisation_energy": 8.5, "electron_affinity": 4.51}, "bottom": {"ionisation_energy": 7.86, "electron_affinity": 3.87}, "gap": 3.99}}, "r²SCAN+rVV10_sites": [{"what": "La", "depth_under_the_top_layer_A": 11.4, "coordination": 5.9, "bond_A": 2.481, "bader_charge_e": 2.24}, {"what": "La", "depth_under_the_top_layer_A": 10.08, "distances_to_those_before_A": [3.87], "coordination": 7.4, "bond_A": 2.533, "bader_charge_e": 2.24}, {"what": "O vacancy", "depth_under_the_top_layer_A": 10.61, "distances_to_those_before_A": [3.82, 2.81]}]}}, "r²SCAN+rVV10_structure_with_the_dopants_in_the_top_layer": {"cell_A": [[7.549, 0.0, 0.0], [1.887, 5.125, 0.0], [0.0, 0.0, 34.5]], "fractional_positions": {"O": "0.0196 0.2754 0.7971; 0.3563 0.4368 0.7674; 0.6083 0.7446 0.7547; 0.9788 0.7748 0.7524; 0.9034 0.3819 0.7274; 0.2398 0.1910 0.7118; 0.6930 0.1110 0.7062; 0.6156 0.6343 0.6783; 0.0715 0.6418 0.6768; 0.9547 0.1994 0.6512; 0.4452 0.2227 0.6483; 0.2815 0.8942 0.6430; 0.7711 0.9218 0.6315; 0.6307 0.4931 0.6090; 0.1292 0.4852 0.6086; 0.0401 0.9104 0.5751; 0.5083 0.9121 0.5750; 0.8821 0.4790 0.5494; 0.3836 0.4754 0.5491; 0.7063 0.1835 0.5344; 0.2036 0.1944 0.5312; 0.5640 0.7591 0.5072; 0.0599 0.7616 0.5071; 0.9524 0.1842 0.4735; 0.4599 0.1835 0.4734; 0.3138 0.7526 0.4479; 0.8140 0.7524 0.4474; 0.1365 0.4627 0.4316; 0.6357 0.4652 0.4308; 0.4919 0.0368 0.4053; 0.9938 0.0362 0.4053; 0.3853 0.4631 0.3722; 0.8871 0.4627 0.3721; 0.7430 0.0357 0.3460; 0.2430 0.0358 0.3457; 0.5658 0.7444 0.3300; 0.0657 0.7448 0.3297; 0.4213 0.3238 0.3032; 0.9206 0.3240 0.3031; 0.8111 0.7622 0.2715; 0.3117 0.7620 0.2715; 0.1702 0.3272 0.2436; 0.6702 0.3273 0.2436; 0.9910 0.0444 0.2216; 0.4909 0.0444 0.2216; 0.8442 0.6319 0.2029; 0.3439 0.6319 0.2029", "La": "0.7298 0.2518 0.7708; 0.3185 0.7470 0.7183", "Ti": "0.1162 0.4071 0.7602; 0.7813 0.7281 0.7187; 0.1822 0.2859 0.6594; 0.6883 0.2647 0.6579; 0.0415 0.8407 0.6295; 0.5404 0.8459 0.6281; 0.1160 0.5475 0.5542; 0.6156 0.5444 0.5542; 0.9744 0.1157 0.5286; 0.4722 0.1161 0.5279; 0.0456 0.8242 0.4517; 0.5466 0.8232 0.4515; 0.9053 0.3875 0.4276; 0.4047 0.3889 0.4274; 0.9752 0.1073 0.3487; 0.4752 0.1070 0.3487; 0.8357 0.6649 0.3273; 0.3355 0.6651 0.3273; 0.9015 0.4021 0.2440; 0.4015 0.4020 0.2440; 0.7659 0.9443 0.2278; 0.2660 0.9443 0.2278"}}, "notes_on_the_results": {"doubts": ["PET-MAD hasn't shown that the film with the dopants in the second layer returns to its phase with the host's own atoms put back, so its values may include a lasting rearrangement of the host.", "PET-MAD hasn't shown that the film with the dopants in the middle returns to its phase with the host's own atoms put back, so its values may include a lasting rearrangement of the host."]}, "run_times": ["a crystal's r²SCAN+rVV10 relaxation in VASP, with steps from PET-MAD, 3 runs (5 to 6 atoms): 218 to 442 s each on 8 vCPUs (AMD EPYC, Intel Xeon).", "a search of the faces with the learned potential PET-MAD, 4 runs (36 to 72 atoms): 168 to 471 s each on 16 vCPUs (AMD EPYC, Intel Xeon).", "a film's r²SCAN+rVV10 relaxation in VASP, with steps from PET-MAD (36 atoms): 1,035 s on 16 vCPUs (AMD EPYC).", "a film's r²SCAN+rVV10 relaxation in VASP, with steps from PET-MAD, 17 runs (71 to 72 atoms): 1,124 to 3,533 s each on 32 vCPUs (AMD EPYC, Intel Xeon).", "a search of the dopants' sites with the learned potential PET-MAD, 12 runs (71 atoms): 358 to 1,965 s each on 32 vCPUs (AMD EPYC, Intel Xeon).", "a search of the dopants' sites with the learned potential PET-MAD, 7 runs (71 atoms): 40 to 355 s each on 8 vCPUs (AMD EPYC, Intel Xeon).", "a film's single points in VASP, in r²SCAN+rVV10, r²SCAN, PBEsol and the LDA, with Bader's charges by critic2, 4 runs (71 to 72 atoms): 2,011 to 2,277 s each on 32 vCPUs (AMD EPYC).", "a film's one-shot HSE06 single point in VASP, after one in r²SCAN+rVV10, 3 runs (71 atoms): 2,841 to 5,323 s each on 16 vCPUs (AMD EPYC).", "a film's one-shot HSE06 single point in VASP, after one in r²SCAN+rVV10 (72 atoms): 1,336 s on 32 vCPUs (AMD EPYC).", "a crystal's single points in VASP, in r²SCAN+rVV10, r²SCAN, PBEsol and the LDA, with Bader's charges by critic2, 3 runs (5 to 12 atoms): 170 to 297 s each on 8 vCPUs (AMD EPYC).", "a crystal's one-shot HSE06 single point in VASP, after one in r²SCAN+rVV10, 3 runs (5 to 12 atoms): 133 to 351 s each on 8 vCPUs (AMD EPYC, Intel Xeon)."]}